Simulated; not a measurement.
{"formula": "Mn2SnF6", "space_group": "P-31m", "property": "relaxed structure and formation energy", "method": {"name": "r²SCAN+U (U = 1.7 eV on Mn)", "program": "dft", "known_error": "On oxides and halides with a U in our tests, it missed measured formation enthalpies by 0.03 eV per atom and volumes by 1% on average. Its competing phases and elements may have used one too. Put on one zero, their energies agreed within 0.13 meV per atom in nine of ten, but about one magnetic run in fifty ended in another state."}, "notes": ["A learned potential took the relaxation's first steps, and DFT finished it. No distortion of lower symmetry was looked for, except any that an order of spins or orbitals brings, so the crystal may be unstable against one.", "The values with spin–orbit coupling rest on a further run, with no atom moved and the spins started along c. All the others leave it out.", "The hull is built from a list of measured and predicted phases of these elements, in the same method. Most of those were relaxed by a learned potential and then loosely by DFT, which in a few left the potential's cell as it was.", "The energies of the metals with a U, and of O₂, F₂ and Cl₂, each have a shift that is fitted to measured formation enthalpies.", "In our tests on fluorides of Cr and Co, the method favoured the metal's higher valence by about 0.2 eV per metal atom, which bears on the energy above the hull.", "The formation energy is relative to Mn's fitted energy, grey Sn and F₂'s fitted energy.", "Our list of phases has no other structure of this formula, so none was compared.", "Its gap is called direct or indirect in the zone of the magnetic cell, which is twice as large as the crystal's primitive cell and folds its bands.", "In our tests on five chlorides and bromides, the gap in r²SCAN with a U was up to 1.5 eV too narrow. We have tested no fluoride, whose gap may be several eV too narrow.", "r²SCAN+U can choose the wrong magnetic order, or give one to a crystal that really has none."], "caution": "Some of these results are doubtful; see the notes after them.", "values": {"formation_energy_eV_per_atom": -2.708, "energy_above_hull_meV_per_atom": 68, "band_gap_eV": 3.51, "gap_is_direct": false, "least_direct_gap_eV": 3.81, "density_g_per_cm3": 4.2, "volume_Å3_per_atom": 15.03, "magnetic_order": "antiferromagnetic", "kind_of_order_is_decided_in_this_method": false, "net_moment_μB_per_formula_unit": 0.0, "formation_energy_with_spin_orbit_eV_per_atom": -2.703, "band_gap_with_spin_orbit_eV": 3.48, "dimensions_of_bonding": 3, "is_polar": false, "nearest_neighbours_Å": {"Mn–F": 2.12, "Sn–F": 2.42}, "neighbours": {"Mn": "6 F at 2.12 Å [MnF₆ octahedron, angles 81 to 95°]", "Sn": "6 F at 2.42 Å [SnF₆ octahedron]", "F": "2 Mn at 2.12 Å (99° apart) and 1 Sn at 2.42 Å"}, "shortest_distances_of_other_pairs_Å": {"Mn–Mn": 3.23}, "lowest_mixture_of_other_formulas": [{"formula": "MnF2", "space_group": "P4_2/mnm", "share_of_atoms": 0.667, "formation_energy_eV_per_atom": -2.953, "structure_is_from": "the Materials Project"}, {"formula": "SnF2", "space_group": "Pbcn", "share_of_atoms": 0.333, "formation_energy_eV_per_atom": -2.42, "structure_is_from": "our own calculations"}], "energy_above_that_mixture_meV_per_atom": 68}, "structure": {"cell": {"a": 5.593, "c": 4.993}, "sites": [["Mn", "2c", "1/3", "2/3", 0], ["Sn", "1b", 0, 0, 0.5], ["F", "6k", 0.3547, 0, 0.2231]], "relaxed_in": "r²SCAN+U (U = 1.7 eV on Mn)", "before_relaxation": {"source": "a calculated one from the Alexandria database", "space_group": "P-31m", "cell": {"a": 5.656, "c": 5.079}, "sites": [["Mn", "2c", "1/3", "2/3", 0], ["Sn", "1b", 0, 0, 0.5], ["F", "6k", 0.3536, 0, 0.2224]]}}, "notes_on_the_results": {"notes": ["Through its 6 F, Mn shares edges with 3 Mn, and corners with 6 Sn. Through its 6 F, Sn shares corners with 12 Mn.", "The SnF₂ in the mixture lies 4 meV per atom below a measured form, which is in space group C2/c (COD 1523455).", "The magnetic order is undecided, since the lowest states are too close to rank with confidence.", "The gap depends on the order: in r²SCAN+U and on the same k-points, another state, with a net moment of 10.0 μB per formula unit, has a gap that is 0.46 eV narrower.", "Occupations of the d shells' natural orbitals, out of 1 for each spin, with U = 1.7 eV on Mn: Mn, majority 1.00 × 3, 0.99 × 2 and minority 0.07 × 2, 0.02 × 3."]}, "run_times": {"relaxation_and_ground_state": ["The learned potential PET-OMat, first guess at the structure, which DFT may not use (9 atoms): 9 s on 4 vCPUs (AMD EPYC).", "r²SCAN+U single point, 9 runs (spin-polarised): from 7 s (9 atoms, 4×4×4 k-mesh, light settings) to 13 s (18 atoms, 32 k-points, light settings) on 4 vCPUs (AMD EPYC), summing to 90 s.", "r²SCAN+U single point (36 atoms, 16 k-points, spin-polarised, light settings): 9 s on 16 vCPUs (AMD EPYC).", "r²SCAN+U relaxation (9 atoms, 80 k-points, spin-polarised, 7 steps): 19 s on 4 vCPUs (AMD EPYC).", "r²SCAN+U relaxation, 3 runs (spin-polarised, 2 steps): from 7 s (9 atoms, 324 k-points) to 12 s (9 atoms, 392 k-points) on 16 vCPUs (AMD EPYC), summing to 30 s.", "r²SCAN+U single point with band energies, 3 runs (18 atoms, 196 k-points, spin-polarised): from 11 s (bands at 15 k-points) to 15 s (bands at 21 k-points) on 16 vCPUs (AMD EPYC), summing to 41 s.", "r²SCAN+U single point with band energies (18 atoms, 32 k-points, bands at 11 k-points, spin-polarised): 16 s on 4 vCPUs (AMD EPYC).", "r²SCAN+U+SOC single point with band energies (18 atoms, 32 k-points, bands at 11 k-points): 60 s on 16 vCPUs (AMD EPYC).", "Together these used 46 vCPU-minutes."]}}